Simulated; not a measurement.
{"material": "amorphous Sb₂₇Ge₂₁As₁₄S₃₈", "family": "infrared chalcogenide glasses", "design": {"base": "S", "second": "As", "second_percent": 14, "third": "Sb", "third_percent": 27, "fourth": "Ge", "fourth_percent": 21}, "nominal_atomic_percent": {"As": 14.0, "Ge": 21.0, "S": 38.0, "Sb": 27.0}, "method": "One cell of this glass, which learned potentials quenched from the melt and DFT then relaxed. One cell's values scatter about the glass's. The melts were cooled under a load, which was chosen to bring six trial glasses near their measured densities. So fast a quench leaves more disorder than a real glass has, and the composition may really crystallise or unmix. VASP then calculated the cells in r²SCAN+rVV10 at one k-point, without spin. A cell counts as relaxed if no force is over 0.15 eV/Å. A learned potential proposes how the ions follow a strain or a field, and directions in which it slides are pinned. That can leave one cell's modulus a fifth too high. The moduli are Voigt's averages, an upper bound. Neighbours are counted within 0.4 Å of the sum of their covalent radii but not across four-membered rings, and their means are over the atoms. The mean bond length averages each kind of bond's median. The formation energy is from the elements' crystals and molecules, whose runs had their own cutoff and k-meshes, with no correction. The electrons' responses are plain r²SCAN's. The spectrum is of independent electrons on a finer mesh, with the empty bands raised by HSE06's shift. Tauc's line is fitted where α is 100,000 to 400,000 per cm. The index is at 1550 nm, from that spectrum alone. The index leaves out the defects' absorption, below the Tauc gap or under 0.25 eV in r²SCAN. A nearly gapless cell's index can be a fifth from the others'.", "check_against_measurements": {"summary": "Against measurements on chalcogenide films and glasses, this method's mean error, and its root-mean-square error in a change, were: density 3% low and 4% (32 cases, and 1 with no value); Young's modulus 14% low and 20% (32 cases); index 7% high and 11% (18 cases); dielectric constant κ 4% high and 24% (8 cases, and 2 with no value); Tauc gap 22% low and 29% (27 cases). Over amorphous materials of all sorts, they were 1% high and 2% for 50 bond lengths, and 1% high and 13% for 53 coordination numbers. Between like materials the Tauc gap did no better than predicting no change. There were too few cases to judge dielectric constant κ. No formation energy or thermal conductivity was compared.", "properties": {"density": {"bar": "met", "least_change_taken_as_resolved": "10%"}, "Young's modulus": {"bar": "missed, with an error in a change of 20%, against a bar of 13% and 44% for predicting no change", "least_change_taken_as_resolved": "22%"}, "refractive index": {"bar": "missed, with an error in a change of 11%, against a bar of 3.5% and 22% for predicting no change", "least_change_taken_as_resolved": "13%"}, "mean bond length": {"bar": "missed, with an error in a change of 2.7% among films, against a bar of 2% and 22% for predicting no change", "least_change_taken_as_resolved": "4%"}, "mean coordination number": {"bar": "missed, with an error in a change of 13% (15% among films), against a bar of 10% and 69% for predicting no change", "least_change_taken_as_resolved": "17%"}}, "failed": {"Tauc gap, between like materials": "an error in a change of 29%, against a bar of 9% and 24% for predicting no change"}}, "atoms_in_the_cell": {"As": 14, "Ge": 20, "S": 37, "Sb": 26}, "density_g_per_cm3": 4.3, "youngs_modulus_gpa": 25.25, "mean_coordination": 2.845, "mean_bond_length_angstrom": 2.493, "formation_energy_ev_per_atom": -0.105, "static_dielectric_constant": 17.172, "refractive_index": 3.337, "tauc_gap_ev": 1.043, "bulk_modulus_gpa": 16.533, "shear_modulus_gpa": 10.137, "electronic_dielectric_constant": 10.088, "hse06_gap_between_levels_at_gamma_ev": 1.231, "failures": [], "structure_from_the_learned_potential": {"cubic_cell_side_angstrom": 13.699, "positions_angstrom": {"As": [[0.889, 9.864, 3.734], [9.369, 8.946, 6.836], [0.726, 10.129, 8.33], [2.516, 6.069, 5.063], [9.646, 5.293, 5.77], [9.657, 4.801, 11.221], [4.68, 6.21, 1.489], [1.077, 3.377, 7.125], [10.44, 11.494, 12.595], [7.645, 7.237, 3.51], [11.909, 12.129, 6.133], [5.683, 8.261, 2.431], [0.918, 0.085, 8.774], [6.185, 6.958, 5.472]], "Ge": [[8.127, 11.906, 13.311], [4.585, 11.585, 8.462], [7.876, 1.96, 2.171], [7.144, 9.356, 0.831], [12.218, 7.395, 12.709], [3.775, 2.101, 4.554], [13.285, 10.069, 5.963], [0.835, 1.835, 10.511], [13.14, 10.879, 2.019], [4.913, 11.949, 0.043], [4.833, 8.239, 7.883], [10.813, 9.304, 13.649], [11.513, 3.212, 11.336], [6.053, 4.537, 5.694], [1.186, 4.032, 4.788], [2.054, 11.544, 0.162], [2.606, 11.113, 7.105], [10.363, 0.448, 9.16], [8.155, 6.843, 6.848], [6.854, 1.243, 4.415]], "S": [[4.44, 9.759, 9.821], [7.223, 0.028, 12.392], [6.489, 10.346, 12.562], [9.743, 10.365, 10.835], [8.142, 0.845, 8.892], [12.707, 12.958, 2.623], [1.809, 2.312, 3.497], [3.171, 12.315, 12.14], [5.431, 4.979, 11.957], [12.708, 4.347, 4.273], [7.928, 13.003, 5.123], [2.892, 2.72, 10.795], [7.75, 11.333, 1.775], [4.836, 0.376, 3.612], [6.313, 2.625, 0.667], [7.463, 6.388, 8.935], [4.944, 13.455, 9.583], [11.225, 1.92, 7.728], [2.133, 13.02, 1.849], [9.251, 3.747, 2.492], [9.462, 0.657, 1.135], [0.529, 7.432, 13.671], [8.879, 8.11, 0.13], [3.394, 9.248, 6.181], [13.678, 10.889, 13.53], [5.039, 3.841, 3.833], [10.606, 1.226, 4.532], [2.1, 12.622, 5.566], [11.347, 9.561, 2.164], [13.277, 3.654, 10.069], [3.484, 10.0, 0.888], [12.696, 7.533, 10.538], [0.506, 1.07, 12.592], [6.561, 10.892, 7.597], [2.174, 4.09, 0.604], [12.216, 3.574, 13.445], [10.981, 1.014, 11.268]], "Sb": [[1.329, 7.305, 3.007], [13.241, 11.867, 9.974], [7.216, 12.648, 10.135], [8.611, 9.624, 4.385], [2.066, 9.064, 10.424], [11.123, 2.12, 2.273], [10.524, 12.582, 3.83], [10.725, 11.52, 8.566], [3.156, 6.543, 9.33], [7.368, 3.852, 9.106], [3.352, 1.917, 7.204], [12.214, 6.55, 3.291], [2.761, 1.968, 13.174], [4.727, 4.267, 7.95], [13.169, 0.871, 6.609], [8.237, 3.135, 6.392], [11.574, 5.449, 7.603], [10.322, 6.984, 9.764], [6.814, 4.99, 0.3], [3.122, 11.435, 3.486], [11.661, 7.868, 5.948], [1.686, 5.583, 12.408], [1.179, 6.147, 7.373], [6.27, 11.208, 5.154], [10.624, 5.463, 13.665], [4.215, 7.034, 12.668]]}}, "structure_relaxed_by_dft": {"cubic_cell_side_angstrom": 13.833, "positions_angstrom": {"As": [[0.797, 9.966, 3.527], [9.499, 8.906, 6.911], [0.876, 10.035, 8.599], [2.391, 6.26, 5.025], [9.693, 5.164, 5.844], [9.795, 4.789, 11.408], [4.771, 6.278, 1.499], [0.983, 3.64, 7.203], [10.533, 11.659, 12.644], [7.729, 7.237, 3.571], [12.052, 12.411, 6.136], [5.803, 8.31, 2.444], [0.936, 0.092, 8.835], [6.258, 6.981, 5.545]], "Ge": [[8.287, 12.036, 13.545], [4.7, 11.728, 8.461], [7.756, 1.899, 2.185], [7.295, 9.407, 0.863], [12.371, 7.505, 12.751], [3.709, 2.151, 4.69], [0.034, 10.693, 5.917], [0.834, 1.819, 10.631], [13.246, 11.1, 1.857], [5.179, 12.254, 0.03], [4.995, 8.321, 7.999], [10.903, 9.404, 13.644], [11.672, 3.21, 11.474], [6.099, 4.53, 5.771], [1.074, 4.182, 4.813], [2.205, 11.694, 0.134], [2.693, 11.061, 7.273], [10.526, 0.393, 9.296], [8.257, 6.794, 6.91], [6.822, 1.217, 4.524]], "S": [[4.663, 9.949, 9.916], [7.071, 13.72, 12.601], [6.632, 10.449, 12.785], [9.633, 10.829, 10.813], [8.291, 0.724, 9.124], [12.847, 13.138, 2.624], [1.746, 2.385, 3.612], [3.408, 12.472, 12.283], [5.467, 5.069, 12.04], [12.737, 4.404, 4.131], [7.991, 13.116, 5.169], [2.892, 2.724, 10.94], [7.942, 11.354, 1.857], [4.734, 0.249, 4.072], [6.211, 2.644, 0.659], [7.56, 6.343, 9.024], [5.023, 13.669, 9.451], [11.271, 1.901, 7.829], [2.284, 13.087, 1.889], [9.148, 3.723, 2.427], [9.412, 0.551, 1.201], [0.585, 7.64, 13.639], [9.01, 8.146, 0.101], [3.539, 9.263, 6.265], [0.089, 11.13, 13.541], [5.031, 3.826, 3.929], [10.654, 1.304, 4.518], [1.854, 12.413, 5.706], [11.442, 9.78, 1.996], [13.404, 3.653, 10.163], [3.471, 10.041, 0.977], [12.775, 7.486, 10.56], [0.512, 1.06, 12.71], [6.67, 10.954, 7.608], [2.172, 4.211, 0.581], [12.418, 3.619, 13.564], [11.174, 0.984, 11.403]], "Sb": [[1.072, 7.363, 2.984], [13.45, 11.941, 10.008], [7.214, 12.675, 10.25], [8.816, 9.561, 4.462], [2.35, 9.279, 10.714], [11.056, 2.141, 2.223], [10.614, 12.787, 3.851], [10.953, 11.666, 8.546], [3.176, 6.72, 9.482], [7.323, 3.856, 9.274], [3.223, 2.143, 7.329], [12.106, 6.731, 3.571], [2.733, 2.065, 13.339], [4.743, 4.386, 8.055], [13.262, 0.953, 6.717], [8.239, 3.082, 6.568], [11.661, 5.456, 7.587], [10.42, 6.898, 9.847], [6.833, 4.972, 0.266], [3.171, 11.234, 3.278], [11.979, 8.017, 6.28], [1.699, 5.684, 12.482], [1.191, 6.387, 7.464], [6.466, 11.205, 5.144], [10.852, 5.523, 13.795], [4.247, 7.095, 12.814]]}}, "run_times": ["melt and quench on a learned NEP in LAMMPS, and an anneal on PET-MAD-S 1.6, 6 runs (97 to 103 atoms): 849 to 1,610 s each on 4 vCPUs (AMD EPYC, Intel Xeon).", "r²SCAN+rVV10 relaxation in VASP, 6 runs (97 to 103 atoms): 296 to 888 s each on 16 vCPUs (AMD EPYC, Intel Xeon).", "r²SCAN response to a field in VASP, 4 runs (97 to 103 atoms): 1,372 to 4,107 s each on 16 vCPUs (AMD EPYC).", "r²SCAN+rVV10 force constants in VASP, 4 runs (97 to 103 atoms): 427 to 775 s each on 16 vCPUs (AMD EPYC).", "r²SCAN+rVV10 elastic constants in VASP, 6 runs (97 to 103 atoms): 625 to 1,310 s each on 16 vCPUs (AMD EPYC, Intel Xeon).", "HSE06 levels in VASP, 4 runs (97 to 103 atoms): 168 to 222 s each on 16 vCPUs (AMD EPYC, Intel Xeon).", "r²SCAN optical spectrum in VASP, 4 runs (97 to 103 atoms): 378 to 825 s each on 16 vCPUs (AMD EPYC, Intel Xeon)."]}